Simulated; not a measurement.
{"material": "amorphous HfSiO₄", "defect": "interstitial Li", "method": "These results are calculated by density functional theory, in the hybrid HSE06 unless a key names another functional. The film is modelled by 6 periodic cells, with no surface, which were chosen from 8 for a low energy, a wide gap and few dangling bonds. First the learned potential PET-MAD-S 1.6 quenched them from the melt at about 70 K/ps, with springs to keep hot anions from pairing. r²SCAN then aged each by keeping whichever of over 100 local disturbances lowered it, and r²SCAN+rVV10 relaxed it to zero stress. Plain r²SCAN then relaxed its atoms once more. Each site is a random hollow of a cell. The film only relaxes about the defect, and isn't melted or annealed with it, so an impurity that was there during growth may be bonded otherwise. The search can move the defect by a bond or more, and to another place at each charge. Our plane-wave PAW DFT code relaxed each charge at fixed volume and spin, first in r²SCAN (500 eV) from distorted starts and from the neighbouring charges' structures, and then in HSE06 (450 eV) from the best of those, at Γ. Spin–orbit coupling and zero-point motion are left out. Charged cells have Kumagai and Oba's correction, and vertical levels that of Gake et al., both in our own code, with the film's dielectric constants from perturbation theory in r²SCAN, at Γ in one to three of its cells.", "known_error": "In our tests, mostly on vacancies, H and main-group guests in oxides and nitrides, a site's thermodynamic level in HSE06 moved by 0.05 eV in VASP at the same structures (root mean square), by 0.2 in a cell four times as large, and by 0.2 with 60% more starts, which moved a mean of six sites by 0.1. Most hardly moved, and a few by 1 eV or more. Those starts moved HSE06's vertical levels by 0.4 eV, and formation energies in both HSE06 and r²SCAN by 0.2, apart from two sites in Si₃N₄. Where we compared them, HSE06's gaps of such cells lay from about 1.5 eV under measured ones (SiO₂ and AlN) to about 1 over (Nb₂O₅), so whether a level near an edge is in a real film's gap isn't settled.", "check_against_measurements": "In HSE06, eleven vertical levels in amorphous oxides were 0.9 eV from measured absorption, photoemission and detrapping energies (root mean square), which misses our bar of 0.6, though an absorption also has the attraction that these leave out. The error in a change was 1.2 eV, against 2.1 for predicting none. HSE06's thermodynamic levels in two silicate glasses failed against redox potentials in melts: under 80% of pairs were in order, and changes were worse than predicting none. A melt compensates each charge and these cells don't, and the errors follow the defect's charge, by about 1 eV for each unit.", "definitions": "A level is the Fermi level at which two relaxed charges are equal in energy, whatever barrier lies between them. A vertical level keeps the atoms of its first charge, and has no attraction between electron and hole. Each method's edges are its own highest filled and lowest empty levels of the same cell with nothing added. They can be tail states, and they and the film's own traps can lie on the miscoordinated atoms that a fast quench leaves. U is the level at which a charge gains an electron less that at which it loses one. It is given only at sites where every carrier is on or beside the defect, and the spin on the Li changes in both steps with no bond between anions made or broken, so its mean needn't be the difference of the mean levels. A carrier counts as spread if under about half of it lies in a sphere of 15 atoms' volume. So small a cell can't hold a shallow, hydrogen-like state. A state with no unpaired electron is spin-restricted. Each method has its own state of each charge, which is the lowest that it found, except that one with a spread carrier has to be 0.7 eV lower to count, and one with a carrier trapped elsewhere 0.5 eV. Charges that weren't tried can be lower, as the film itself can trap further carriers. A bond is any contact within 0.45 Å of the covalent radii's sum that no third atom bridges at over 80°. Formation energies have the Fermi level at the method's own valence edge, and exchange atoms with bcc Li. They leave out what the glass itself gained, where undoing the defect shows a gain. If the Li held all the change, its formal valence would be the charge. An atom's spin or share is that in its Voronoi cell.", "charges_tried": ["+1", "0"], "site": "6 of 6", "place_angstrom": [6.59, 8.35, 7.82], "the_host_cells_atoms_by_number_of_bonds_in_r2scan": {"Hf": {"5": 3, "6": 12, "7": 3}, "O": {"2": 36, "3": 36}, "Si": {"4": 18}}, "structure_before_relaxing_made_from_the_r2scan_host": {"lattice_angstrom": [[11.503, -0.005, 0.246], [-0.005, 11.708, -0.087], [0.246, -0.087, 11.244]], "positions_angstrom": {"Hf1": [4.73, 9.12, 5.4], "Hf2": [11.22, 11.03, 1.56], "Hf3": [3.26, 10.63, 8.06], "Hf4": [6.1, 2.56, 10.02], "Hf5": [11.15, 4.14, 5.41], "Hf6": [0.31, 0.24, 9.45], "Hf7": [7.0, 9.18, 3.42], "Hf8": [7.96, 3.81, 1.02], "Hf9": [5.01, 0.48, 4.88], "Hf10": [8.44, 10.36, 5.98], "Hf11": [10.75, 2.57, 1.66], "Hf12": [3.76, 6.9, 3.51], "Hf13": [0.2, 5.58, 2.58], "Hf14": [6.19, 4.19, 4.73], "Hf15": [1.15, 3.53, 7.86], "Hf16": [9.31, 4.44, 9.1], "Hf17": [8.78, 1.14, 3.91], "Hf18": [2.84, 3.65, 4.81], "O19": [5.08, 11.12, 8.54], "O20": [7.39, 2.62, 5.31], "O21": [8.07, 10.08, 10.47], "O22": [9.92, 3.2, 11.4], "O23": [4.56, 1.51, 2.3], "O24": [4.51, 2.45, 4.93], "O25": [8.38, 10.76, 4.04], "O26": [1.13, 10.72, 4.95], "O27": [1.14, 11.14, 7.56], "O28": [5.47, 7.88, 3.83], "O29": [8.85, 7.53, 6.06], "O30": [4.18, 7.17, 1.52], "O31": [2.45, 2.82, 10.64], "O32": [10.13, 10.99, 9.15], "O33": [10.37, 10.15, 6.42], "O34": [10.85, 6.95, 7.58], "O35": [1.98, 6.53, 2.33], "O36": [0.61, 4.25, 0.92], "O37": [5.68, 4.45, 6.58], "O38": [0.27, 2.0, 8.65], "O39": [9.81, 2.66, 5.28], "O40": [4.0, 8.75, 7.37], "O41": [4.64, 1.43, 10.72], "O42": [2.02, 6.72, 7.61], "O43": [6.63, 2.12, 0.71], "O44": [2.31, 2.56, 3.18], "O45": [0.53, 8.11, 9.31], "O46": [8.84, 2.58, 2.45], "O47": [6.76, 9.24, 5.72], "O48": [8.51, 5.93, 8.13], "O49": [2.34, 0.88, 1.07], "O50": [6.34, 3.58, 2.67], "O51": [1.36, 5.11, 4.4], "O52": [9.48, 10.23, 1.32], "O53": [10.56, 0.79, 2.93], "O54": [6.78, 1.02, 3.3], "O55": [6.97, 9.44, 1.51], "O56": [10.72, 6.71, 1.57], "O57": [3.85, 10.98, 6.02], "O58": [3.78, 7.14, 5.62], "O59": [7.65, 5.52, 4.67], "O60": [10.01, 5.72, 10.44], "O61": [7.64, 3.94, 10.27], "O62": [2.98, 5.41, 11.24], "O63": [4.44, 6.16, 8.07], "O64": [8.8, 0.68, 6.1], "O65": [1.87, 8.01, 0.22], "O66": [6.29, 0.24, 6.39], "O67": [1.07, 8.8, 6.71], "O68": [2.98, 0.01, 3.55], "O69": [2.47, 0.39, 9.62], "O70": [3.12, 4.03, 7.05], "O71": [11.27, 0.98, 0.4], "O72": [0.74, 10.19, 10.8], "O73": [3.01, 9.03, 3.99], "O74": [6.84, 1.36, 8.74], "O75": [4.89, 3.74, 9.03], "O76": [7.73, 10.74, 7.99], "O77": [4.26, 5.01, 4.05], "O78": [1.16, 2.95, 5.82], "O79": [8.34, 5.67, 1.42], "O80": [8.46, 7.83, 3.58], "O81": [10.28, 5.95, 4.47], "O82": [1.17, 4.69, 9.47], "O83": [10.96, 4.36, 7.49], "O84": [5.42, 10.47, 3.91], "O85": [8.8, 7.98, 0.19], "O86": [8.98, 8.61, 8.41], "O87": [11.08, 3.72, 3.33], "O88": [8.7, 2.96, 7.78], "O89": [1.09, 10.15, 2.43], "O90": [2.82, 9.36, 9.46], "Si91": [2.98, 1.28, 2.51], "Si92": [8.6, 2.3, 6.36], "Si93": [3.53, 7.18, 7.22], "Si94": [1.56, 8.88, 10.3], "Si95": [0.46, 10.25, 6.33], "Si96": [6.07, 2.03, 2.23], "Si97": [6.41, 0.03, 7.99], "Si98": [2.75, 6.85, 0.89], "Si99": [9.26, 7.24, 7.6], "Si100": [3.07, 1.34, 10.81], "Si101": [0.71, 7.64, 7.78], "Si102": [1.84, 4.31, 10.87], "Si103": [9.43, 6.55, 0.59], "Si104": [4.55, 4.57, 7.71], "Si105": [8.79, 6.67, 4.64], "Si106": [8.82, 10.08, 9.07], "Si107": [8.27, 9.43, 0.6], "Si108": [2.06, 10.32, 3.7], "Li109": [6.59, 8.35, 7.82]}}, "gap_in_hse06_ev": 5.85, "gap_in_r2scan_ev": 4.68, "levels": [{"charges": "+1/0", "above_valence_edge_in_hse06_ev": 4.95, "below_conduction_edge_in_hse06_ev": 0.9, "above_valence_edge_in_r2scan_ev": 4.08, "notes_on_hse06": ["Here the spin changes on the atoms beside the Li, and hardly on the Li itself."]}], "vertical_levels": [{"from_charge": "0", "to_charge": "+1", "above_valence_edge_in_hse06_ev": 3.16, "below_conduction_edge_in_hse06_ev": 2.69}], "states_in_hse06": [{"charge": "+1", "unpaired_electrons": 0, "lowest_of_the_charges_tried_at_fermi_levels": "below 4.95 eV", "formation_energy_in_r2scan_ev": -4.5, "correction_included_in_hse06_ev": 0.28, "bonds_of_the_added_Li": "O at 1.94, O at 2.02, O at 2.10 Å", "unpaired_electrons_tried_in_either_method": [0], "starts": {"HSE06": 1, "r²SCAN": 8}, "largest_force_ev_per_angstrom": 0.033, "relaxed_positions_of_atoms_that_moved_over_0.15_angstrom": {"O27": [1.18, 10.95, 7.6], "O29": [9.04, 7.49, 6.1], "O31": [2.79, 2.82, 10.93], "O33": [10.34, 10.3, 6.45], "O34": [10.78, 7.07, 8.07], "O40": [3.7, 8.74, 7.41], "O41": [4.72, 1.08, 10.69], "O42": [1.89, 6.6, 7.36], "O45": [1.19, 8.37, 9.09], "O49": [2.4, 0.72, 1.07], "O63": [4.27, 6.14, 8.12], "O65": [2.06, 8.05, 0.2], "O67": [0.84, 8.68, 6.47], "O72": [0.91, 10.22, 10.8], "O74": [6.7, 1.49, 8.68], "O76": [7.81, 10.94, 8.04], "O82": [1.38, 4.47, 9.49], "O86": [8.8, 8.71, 8.34], "O90": [3.32, 9.75, 9.86], "Si94": [1.94, 9.06, 10.35], "Si102": [2.0, 4.24, 10.92], "Li109": [5.0, 10.71, 10.43]}}, {"charge": "0", "unpaired_electrons": 1, "carriers": "on or beside the defect", "lowest_of_the_charges_tried_at_fermi_levels": "above 4.95 eV", "formation_energy_in_r2scan_ev": -0.43, "bonds_of_the_added_Li": "O at 1.88, O at 1.90, O at 1.91 Å", "atoms_with_most_spin": [{"atom": "Hf3", "spin": 0.52, "from_the_added_atom_angstrom": 2.8, "bonds": "O at 2.04, O at 2.06, O at 2.06, O at 2.16, O at 2.22, O at 2.84 Å"}], "unpaired_electrons_tried_in_either_method": [1], "starts": {"HSE06": 1, "r²SCAN": 20}, "largest_force_ev_per_angstrom": 0.035, "relaxed_positions_of_atoms_that_moved_over_0.15_angstrom": {"Hf3": [3.21, 11.17, 7.98], "Hf15": [1.11, 3.39, 7.77], "Hf16": [9.33, 4.31, 9.2], "O19": [5.18, 10.9, 8.5], "O29": [8.93, 7.39, 6.15], "O31": [2.78, 2.94, 11.1], "O34": [10.91, 6.98, 7.81], "O35": [1.94, 6.7, 2.31], "O38": [-0.02, 2.01, 8.6], "O40": [4.23, 8.57, 7.51], "O41": [4.62, 1.2, 10.64], "O45": [0.83, 8.3, 9.31], "O62": [2.89, 5.59, 11.21], "O63": [4.45, 6.01, 8.07], "O65": [2.18, 8.28, 0.18], "O69": [2.28, 0.72, 9.64], "O72": [0.84, 10.33, 10.82], "O75": [4.81, 3.59, 9.01], "O82": [1.37, 4.38, 9.45], "O90": [3.03, 9.81, 9.51], "Si94": [1.8, 9.14, 10.29], "Li109": [4.8, 9.2, 9.22]}}]}